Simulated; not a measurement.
{"formula": "Y2CoO5", "space_group": "Pnma", "property": "relaxed structure and formation energy", "method": {"name": "r²SCAN+U (U = 2.3 eV on Co)", "program": "dft", "known_error": "On oxides and halides with a U in our tests, it missed measured formation enthalpies by 0.03 eV per atom and volumes by 1% on average. Its competing phases and elements may have used any of our builds. Put on one zero, their energies agreed within 0.13 meV per atom in nine of ten, but about one magnetic run in fifty ended in another state."}, "notes": ["A learned potential took the relaxation's first steps, and DFT finished it. No distortion of lower symmetry was looked for, except any that an order of spins or orbitals brings, so the crystal may be unstable against one.", "The hull is built from a list of measured and predicted phases of these elements, in the same method. Most of those were relaxed by a learned potential and then loosely by DFT, which in a few left the potential's cell as it was.", "The energies of the metals with a U, and of O₂, F₂ and Cl₂, each have a shift that is fitted to measured formation enthalpies.", "The states at the Fermi level are averaged over about 0.1 eV.", "A label such as Y1 counts that element's sites, in the structure's order.", "The formation energy is relative to hcp Y (ferromagnetic in r²SCAN, unlike the real metal; the moments lower that metal by about 40 meV per Y atom), Co's fitted energy and O₂'s fitted energy.", "Our list of phases has no other structure of this formula, so none was compared.", "r²SCAN+U can choose the wrong magnetic order, or give one to a crystal that really has none."], "caution": "Some of these results are doubtful; see the notes after them.", "structure": {"cell": {"a": 10.245, "b": 3.681, "c": 11.114}, "sites": [["Y", "4c", 0.1056, 0.25, 0.2218], ["Y", "4c", 0.1371, 0.25, 0.557], ["Co", "4c", 0.182, 0.25, 0.8787], ["O", "4c", 0.0158, 0.25, 0.8363], ["O", "4c", 0.2207, 0.25, 0.0395], ["O", "4c", 0.2617, 0.25, 0.381], ["O", "4c", 0.2623, 0.25, 0.7286], ["O", "4c", 0.4903, 0.25, 0.1034]], "relaxed_in": "r²SCAN+U (U = 2.3 eV on Co)", "before_relaxation": {"source": "a calculated one from the Alexandria database", "space_group": "Pnma", "cell": {"a": 10.327, "b": 3.716, "c": 11.212}, "sites": [["Y", "4c", 0.1059, 0.25, 0.2221], ["Y", "4c", 0.1378, 0.25, 0.5557], ["Co", "4c", 0.1817, 0.25, 0.8781], ["O", "4c", 0.0165, 0.25, 0.8372], ["O", "4c", 0.2207, 0.25, 0.0388], ["O", "4c", 0.2606, 0.25, 0.3798], ["O", "4c", 0.2629, 0.25, 0.7284], ["O", "4c", 0.4899, 0.25, 0.1036]]}}, "values": {"formation_energy_eV_per_atom": -2.784, "energy_above_hull_meV_per_atom": 87, "band_gap_eV": 0.0, "states_at_fermi_level_per_eV_per_atom": 0.11, "unenhanced_sommerfeld_coefficient_mJ_per_K2_per_mol_of_atoms": 0.26, "density_g_per_cm3": 5.02, "volume_Å3_per_atom": 13.1, "magnetic_order": "ferromagnetic", "kind_of_order_is_decided_in_this_method": true, "net_moment_μB_per_formula_unit": 3.0, "dimensions_of_bonding": 3, "is_polar": false, "nearest_neighbours_Å": {"Co–O": 1.77, "Y–O": 2.27}, "neighbours": {"Y1 and Y2": "7 O at 2.27 to 2.39 Å", "Co": "5 O at 1.77 to 1.93 Å [CoO₅ square pyramid]", "O1": "1 Co at 1.77 Å and 2 Y at 2.31 Å", "O2 and O4": "1 Co at 1.83 to 1.86 Å and 3 Y at 2.29 to 2.36 Å", "O3": "2 Co at 1.93 Å (145° apart) and 2 Y at 2.34 and 2.39 Å", "O5": "4 Y (1 at 2.27, 2 at 2.31 and 1 at 2.33 Å)"}, "shortest_distances_of_other_pairs_Å": {"Y–Co": 3.28, "Y–Y": 3.59, "Co–Co": 3.68}, "lowest_mixture_of_other_formulas": [{"formula": "Y2O2(O2)", "space_group": "C2/m", "share_of_atoms": 0.5, "formation_energy_eV_per_atom": -3.329, "structure_is_by_analogy": true}, {"formula": "Co3O4", "space_group": "Fd-3m", "share_of_atoms": 0.292, "formation_energy_eV_per_atom": -1.309, "structure_is_from": "the Materials Project"}, {"formula": "Y2O3", "space_group": "Ia-3", "share_of_atoms": 0.208, "formation_energy_eV_per_atom": -3.96, "structure_is_from": "the Materials Project"}], "energy_above_that_mixture_meV_per_atom": 87}, "notes_on_the_results": {"notes": ["Through its 7 O, Y1 shares edges with 5 Y and 2 Co, and corners with 2 Y and 3 Co. Through its 7 O, Y2 shares edges with 7 Y and 2 Co, and corners with 2 Y and 1 Co. Through its 5 O, Co shares edges with 4 Y, and corners with 4 Y and 2 Co (Co–O–Co 145°).", "Occupations of the d shells' natural orbitals, out of 1 for each spin, with U = 2.3 eV on Co: Co, majority 1.00, 0.99, 0.98, 0.97, 0.77 and minority 0.99, 0.41, 0.35, 0.26, 0.21.", "The electrons with a U may settle in several states, and this is the lowest that a search found in this cell.", "The crystal comes out as a metal with its U, which suits insulators: a U favours moments, and an order of charges or orbitals that would open a gap can be missed."]}, "run_times": {"relaxation_and_ground_state": ["The learned potential PET-OMat, first guess at the structure, which DFT may not use (32 atoms): 10 s on 4 vCPUs (AMD EPYC).", "r²SCAN+U single point, 5 runs (32 atoms, spin-polarised): from 20 s (12 k-points, light settings) to 46 s (24 k-points) on 4 vCPUs (AMD EPYC), summing to 2.8 min.", "r²SCAN+U single point, 20 runs: from 10 s (32 atoms, 84 k-points, light settings) to 4.7 min (128 atoms, 64 k-points, spin-polarised) on 16 vCPUs (AMD EPYC), summing to 21 min.", "r²SCAN+U search for the lowest filling of the orbitals, 2 runs (32 atoms, 6 k-points, spin-polarised, light settings): 27 s to 4.2 min each on 4 vCPUs (AMD EPYC).", "r²SCAN+U relaxation, 2 runs (spin-polarised, 8 steps): 62 s (32 atoms, 96 k-points) and 78 s (64 atoms, 24 k-points) on 16 vCPUs (AMD EPYC).", "r²SCAN+U single point with band energies, 2 runs (32 atoms, 256 k-points, spin-polarised): 54 s (bands at 18 k-points) and 75 s (bands at 132 k-points) on 16 vCPUs (AMD EPYC).", "Together these used 7.3 vCPU-hours."]}}